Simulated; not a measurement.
{"step": "MoO2NCl* → MoO2Cl* + N*", "face": "β-Mo₂N(001)", "about": "Part of a network of reactions for the thermal atomic layer deposition of Mo2N on itself. The slab was cut from the crystal at rev-vdW-DF2's lattice (a = 4.244, c = 7.987 Å), and is 10.3 Å thick, with its lowest 67% of atoms held and Mo and N outermost. In rev-vdW-DF2 it had the lowest surface energy of 12 endings with the film's own formula, of 8 low-index faces that aren't polar, each in its smallest cell. In rev-vdW-DF2's tests of this slab with Cl, CO and an adatom, a finer k-mesh than the energies' moved an energy of adsorption by up to 0.03 eV (1.3%), a wider cell (where the site was the same) by 0.01 eV (0.4%), and more held layers by 0.01 eV (0.6%), where the percentages are of those energies' mean size. In rev-vdW-DF2 3.5% of the bulk crystal's phonon modes are imaginary, down to 125i cm⁻¹, so it may distort, though this slab didn't. By that functional's static energies this ending would take up more N wherever the film is stable, so a lone fragment here binds to a face that would probably be partly covered. Vibrations are taken on a rigid slab, so by the reduced mass the stretch of a bond to one of its N, other than H's, can be a quarter or more too low. The film is taken to be this form of the crystal, though it may grow in another, or be amorphous.", "method": "Plane-wave PAW DFT in our DFT code. rev-vdW-DF2 made the structures and vibrations, from starts that learned potentials proposed, and r²SCAN+rVV10, optB88-vdW and RPBE are single points on those structures. optB88-vdW is close kin to rev-vdW-DF2, so their agreement shows little, and RPBE has no dispersion, so it binds large fragments too weakly. A star marks what is adsorbed. Each fragment is alone in its cell on a clean face, where a film that grows is crowded and rough. Energies are electronic, with no zero-point energy unless they say so. The slab is Mo72N36, with its lowest 72 atoms held, in a cell of 1.08 nm² by 27.5 Å, with a dipole correction. Its k-mesh is 2×2 shifted for structures and 3×3 shifted for energies, which are extrapolated from a Gaussian smearing of 0.2 eV. Each energy had a search for lower electronic states. rev-vdW-DF2's also tested for a magnet, and the other methods have spin only where it found one. Wavenumbers are with the slab held still, so by the reduced mass the stretch of a bond to one of its atoms is too low, by up to about half where that atom is much the lighter. Reactants and products are each at their lowest found, and apart, from runs that aren't among those timed here. Atoms count as bonded within 1.22 times the sum of their covalent radii plus 0.1 Å, and hollows of different stacking aren't told apart.", "search": "The learned potential PET-MAD began 18 scans and 40 guesses with the bonds half made, and refined the lowest, which it also tried at 24 other places. Another learned potential climbed from 32 copies of the lowest tops. DFT tried 4 of the lowest paths, and a lower one may exist. Moves between sites and conformers are taken to be faster than the step. One calculator jumped between all these structures, which is the likely cause of any warning on its trajectory's energy.", "known_errors": ["Against 15 barriers of small molecules on Ru, Rh, Ir and NiAl, derived from measurements (three are those of functionals that match molecular beams, one of them RPBE), the mean absolute error was 0.41 eV (46% of the mean size) in rev-vdW-DF2, 0.50 (55%) in r²SCAN+rVV10, 0.35 (39%) in optB88-vdW and 0.16 (18%) in RPBE. On average rev-vdW-DF2 put the 7 from the gas 0.56 eV (77%) too low, the 5 splittings on the surface 0.29 eV (31%) too low and the 3 recombinations 0.28 eV (22%) too high. In rev-vdW-DF2, 29 differences between them of over 0.2 eV (0.87 on average) were 58% off, and 86% had the right sign. So rev-vdW-DF2 missed our pass mark (0.2 eV and 25%, with differences under 50% off and 85% right in sign). RPBE met it. Trends between faces are barely tested. No measured case had a halogen, a precursor or a large ligand, or was on Mo or a silicide.", "In all 26 whole reactions that were checked against tabulated enthalpies (of metal halides, carbonyls and RuO₄), all four methods put the way from the gaseous precursor to the film too far uphill, by a mean 1.6 to 1.9 eV a molecule (47% to 57% of the mean size). Their spread doesn't show this error, and how it's shared among the steps is unknown.", "A random 162 steps were searched again on PET-MAD alone, about three times as hard and from another seed. In rev-vdW-DF2 its top was over 0.1 eV lower (about 14% of a typical barrier) in 24, and that much higher in 11. Only 10 of the lower ones were converged saddles that lead to the products, and those were at most 0.5 eV lower.", "As a test of the program alone, VASP made r²SCAN+rVV10 single points on the same structures for 1099 steps of smaller fragments without spin. Its barriers differed from our DFT code's by a mean 0.004 eV (0.6% of their mean size), and by at most 0.03."], "outcome": "The top is a saddle that was converged on DFT's forces, with a negative curvature along its mode. DFT relaxations from its two sides gave the structures before and after it. Those could stop at 0.05 eV/Å, so either may be a shelf and no true minimum.", "top_above_the_reactants_eV": {"rev-vdW-DF2": 0.87, "r²SCAN+rVV10": 0.93, "optB88-vdW": 0.83, "RPBE": 0.77, "range": "0.16 eV, 19% of their mean size (0.10 eV without RPBE)"}, "reaction_energy_eV": {"rev-vdW-DF2": -0.34, "r²SCAN+rVV10": -0.14, "optB88-vdW": -0.29, "RPBE": -0.26, "range": "0.20 eV, 78% of their mean size (0.20 eV without RPBE)", "signs": "agree"}, "rates": {"about": "By transition-state theory, at kT/h over the highest in free energy of the top and the two sides, with no tunnelling, diffusion or count of equivalent paths. Where two fragments meet, a constant is per site, and is to be multiplied by both coverages. The adsorbate's atoms vibrate harmonically on a rigid slab, with imaginary modes and those under 50 cm⁻¹ raised to that, which understates the entropy of what is loosely bound.", "°C": [200, 300, 400], "forward": {"rev-vdW-DF2_zero_point_change_to_the_top_eV": -0.02, "rev-vdW-DF2_prefactor_over_the_top_at_300_°C_per_s": "1.2e+13", "log10_rate_constant_per_s": {"rev-vdW-DF2": [4.0, 5.6, 6.8], "r²SCAN+rVV10": [3.3, 5.0, 6.3], "optB88-vdW": [4.4, 5.9, 7.0], "RPBE": [5.1, 6.5, 7.5], "range": [1.8, 1.5, 1.2], "range_without_RPBE": [1.1, 0.9, 0.7]}}, "backward": {"rev-vdW-DF2_zero_point_change_to_the_top_eV": 0.0, "rev-vdW-DF2_prefactor_over_the_top_at_300_°C_per_s": "5.5e+12", "log10_rate_constant_per_s": {"rev-vdW-DF2": [-0.2, 2.1, 3.7], "r²SCAN+rVV10": [1.3, 3.3, 4.7], "optB88-vdW": [0.8, 2.9, 4.3], "RPBE": [1.8, 3.7, 5.1], "range": [2.0, 1.6, 1.4], "range_without_RPBE": [1.5, 1.2, 1.0]}}}, "in_rev-vdW-DF2": {"apart": {"MoO2NCl*": "Mo to 4 Mo; Cl to 1 Mo; N to 1 Mo; O to 1 Mo (×2)", "MoO2Cl*": "Mo to 4 Mo; Cl to 1 Mo; O to 1 Mo (×2)", "N*": "N to 4 Mo"}, "along_the_path": {"before": {"eV_against_the_top_on_the_structures_mesh": -0.79, "parting_Mo1–N3_Å": 2.08, "bonded": "Mo to 4 Mo; Cl to 1 Mo; N to 1 Mo; O to 1 Mo (×2)"}, "top": {"eV_against_the_top_on_the_structures_mesh": 0.0, "parting_Mo1–N3_Å": 3.22, "bonded": "Mo to 4 Mo; Cl to 1 Mo; N to 1 Mo; O to 1 Mo (×2)"}, "after": {"eV_against_the_top_on_the_structures_mesh": -1.02, "parting_Mo1–N3_Å": 4.43, "bonded": "Mo to 4 Mo; Cl to 1 Mo; N to 4 Mo; O to 1 Mo (×2)"}}, "at_the_top": {"bonds_to_the_slab_Å": {"Mo1–Mo(s)": [2.73, 2.77, 2.88, 2.94], "Cl2–Mo(s)": [2.51], "N3–Mo(s)": [1.72], "O4–Mo(s)": [2.02], "O5–Mo(s)": [2.01]}, "own_bonds_Å": {"Mo1–Cl2": 2.44, "Mo1–O4": 1.81, "Mo1–O5": 1.84}, "bader_charge_e": -1.96, "bader_charges_e": {"Mo1": 1.4, "Cl2": -0.58, "N3": -0.91, "O4": -0.91, "O5": -0.96}, "work_function_eV": {"clean": 4.15, "with_it": 4.67}, "d_band_centre_of_the_bonded_atoms_when_clean_eV": -0.3, "largest_move_of_a_slab_atom_Å": 0.29, "wavenumbers_cm-1": "162i 102 105 121 166 191 204 224 294 325 406 450 694 728 850", "structure_Å": "Mo1 0.00 0.00 1.74; Cl2 -1.94 1.37 2.28; N3 -2.44 -2.08 1.41; O4 1.24 1.32 1.78; O5 1.07 -1.49 1.85; Mo(s) -1.72 -1.56 -0.06; Mo(s) 1.31 1.43 -0.23; Mo(s) -1.60 1.41 -0.20; Mo(s) 1.25 -1.51 -0.16"}}, "run_times": ["a search for a fragment's poses with the learned potential PET-MAD (113 atoms): 1,136 s on 16 vCPUs (Intel Xeon).", "a search for a step's saddles with the learned potential PET-MAD (113 atoms): 1,787 s on 16 vCPUs (Intel Xeon).", "rev-vdW-DF2 search for a saddle and its ends in our DFT code, with the learned potential PET-MAD choosing the steps, 2 runs (113 atoms): 1,352 to 2,235 s each on 16 vCPUs (AMD EPYC, Intel Xeon).", "rev-vdW-DF2 relaxation of a slab in our DFT code (108 atoms): 56 s on 16 vCPUs (AMD EPYC).", "rev-vdW-DF2 single point on a slab in our DFT code, with a search for lower electronic states, 3 runs (108 to 113 atoms): 31 to 1,487 s each on 16 vCPUs (AMD EPYC, Intel Xeon).", "r²SCAN+rVV10 single point on a slab in our DFT code, with a search for lower electronic states, 2 runs (108 to 113 atoms): 227 to 237 s each on 16 vCPUs (AMD EPYC).", "optB88-vdW single point on a slab in our DFT code, with a search for lower electronic states, 2 runs (108 to 113 atoms): 95 to 116 s each on 16 vCPUs (Intel Xeon).", "RPBE single point on a slab in our DFT code, with a search for lower electronic states, 2 runs (108 to 113 atoms): 77 to 122 s each on 16 vCPUs (AMD EPYC, Intel Xeon).", "searches for saddles and their ends with a learned potential, and not DFT (113 atoms): 9 s on one shared H100.", "rev-vdW-DF2 force constants of an adsorbate by finite differences in our DFT code (113 atoms): 1,210 s on 16 vCPUs (Intel Xeon)."]}